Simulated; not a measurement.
{"formula": "CaMn6As4", "space_group": "P-6m2", "property": "magnetic moments under pressure", "method": {"name": "r²SCAN, from cells of slightly less and more volume with the shape and atoms relaxed, at 0 K", "program": "dft", "known_error": "In our tests of r²SCAN on three strongly magnetic metals, the net moment's fall with pressure was within 12% of the measured one in two of them, but three times too small in YFe₂, and in 29 crystals whose d ln m/d ln V was 1 or more, another meta-GGA found no magnetic order in half, and typically differed by a factor of two in the rest."}, "notes": ["r²SCAN can give V, Cr or Mn moments that are too large, or that the real metal lacks, and may then make it far too soft. In one test, on ten metals in which a third or more of the atoms were of those elements and had at least 1 μB, three bulk moduli were 24 to 43% below the measured ones, and the rest within 18%.", "The remaining notes are on the crystal's structure and ground state.", "A non-collinear magnetic order, of which none was calculated, may be lower.", "r²SCAN can give a metal moments that are too large, or that the real one lacks, and can choose the wrong order.", "r²SCAN's large moments on Mn made several metals' volumes over 5% too large in our tests."], "caution": "The crystal's structure or ground state is in some doubt; see the notes after the results.", "structure": {"cell": {"a": 7.5, "c": 3.903}, "sites": [["Ca", "1a", 0, 0, 0], ["Mn", "3j", 0.5409, 0.4591, 0], ["Mn", "3k", 0.2036, 0.7964, 0.5], ["As", "1c", "1/3", "2/3", 0], ["As", "3k", 0.8221, 0.1779, 0.5]], "relaxed_in": "r²SCAN", "starting_structure": "a calculated one from the Alexandria database"}, "values": {"log_moment_slope_with_log_volume": 0.58, "hydrostatic_bulk_modulus_GPa": 65.2}, "ground_state": {"method": "r²SCAN", "program": "dft", "energy_above_hull_meV_per_atom": 92, "magnetic_order": "ferrimagnetic", "kind_of_order_is_decided_in_this_method": false}, "notes_on_the_results": {"notes": ["With 2% less and more volume (steps of 0.02 in ln V), and the shape and atoms relaxed, in the same magnetic order, the pressure changes by +1.35 and −1.26 GPa, which is a bulk modulus of 65.2 GPa. Each 1% of volume changes a by 0.34% and c by 0.32%.", "The integral of the spin density's size, which is 2.27 μB per atom, changes by −1.20% when squeezed and by +1.12% when stretched, so d ln m/d ln V is 0.58.", "The remaining notes are on the crystal's structure and ground state.", "The magnetic order is undecided, since the lowest states are too close to rank with confidence.", "The ground state's bands, in r²SCAN, touch or overlap only slightly, and that functional can close a real gap."]}, "run_times": {"this_property": ["r²SCAN relaxation in a fixed cell, 7 runs (11 atoms, 637 k-points, spin-polarised): from 20 s (1 step) to 36 s (4 steps) on 16 vCPUs (AMD EPYC), summing to 3.3 min."]}}